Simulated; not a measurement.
{"formula": "Cs2PbNp2Se6", "space_group": "C2/m", "property": "orbital make-up of the electronic states", "method": {"name": "r²SCAN+rVV10, with Löwdin's projections of the states", "program": "our DFT code", "known_error": "In our tests on 61 crystals, our DFT code and VASP agreed within 0.05 eV on a centre and 1 point on a share nine times in ten, but another choice of orbitals often changes a share by 10 to 60% of itself, and typically moves a centre by 0.1 eV, or by 0.3 for an early metal's d and 0.7 for a metal's p."}, "notes": ["Our DFT code projects the states on free atoms' orbitals, made orthogonal by Löwdin's method, and our own script averages over energy, so counts and shares are approximate.", "The remaining notes are on the crystal's structure and ground state.", "A partly filled 5f shell has several states in r²SCAN, and a calculation can end in one that is up to 0.1 eV per atom above the lowest, with another gap and another ranking of the magnetic orders.", "The ground state's moments on neptunium are the spins alone, without the orbital moments that spin–orbit coupling brings. The real moments on neptunium, and their order, may be quite different, or they may vanish.", "r²SCAN puts the filled 5f levels of neptunium too high and the empty ones too low, so the real gap may be much wider than r²SCAN's.", "r²SCAN+rVV10 can choose the wrong magnetic order, or give one to a crystal that really has none."], "structure": {"cell": {"a": 7.349, "b": 12.794, "c": 8.69, "beta": 104.97}, "sites": [["Cs", "4g", 0, 0.1574, 0], ["Pb", "2c", 0, 0, 0.5], ["Np", "4h", 0, 0.334, 0.5], ["Se", "4i", 0.3028, 0, 0.312], ["Se", "8j", 0.2351, 0.1794, 0.6858]], "relaxed_in": "r²SCAN+rVV10", "starting_structure": "a calculated one from the Alexandria database"}, "values": {"filled_shells": null, "shares_of_the_band_edges_percent": null}, "ground_state": {"method": "r²SCAN+rVV10", "program": "our DFT code", "energy_above_hull_meV_per_atom": 0, "magnetic_order": "antiferromagnetic"}, "notes_on_the_results": {"notes": ["A run for this analysis departs from the ground state's: the gap between the same k-points is 0.12 eV in place of 0.89. So one of the two isn't converged, or they are in different states. For that reason its figures, which follow, don't count as the crystal's values. Filled states per atom, of the shells that this analysis covers, with their centre, and in brackets their mean energies around the 10% and the 90% mark: Cs 5p, 6.0 electrons at −8.63 eV (−8.98 to −8.42); Pb 6s, 1.9 electrons at −6.94 eV (−8.97 to −1.02); Pb 6p, 1.6 electrons at −3.50 eV (−10.97 to −1.82); Np 6d, 2.3 electrons at −3.82 eV (−12.24 to −1.45); Np 5f, 3.9 electrons at −1.02 eV (−1.94 to −0.34); Se 4p, 4.6 electrons at −2.05 eV (−3.25 to −1.01). Energies are from the valence-band top, and states are counted down to −12 eV, or −17 for Cs 5p, Pb 6s, Pb 6p, Np 6d and Se 4p. A shell may have gaps between its marks, and a little weight in a distant band can pull either one far out. The d shell of Np is wide enough to take in part of its neighbours' states, so its count can be too high. The highest energy at which Cs 5p holds most of the states is −8.37 eV, and the next band begins 0.65 eV above that. In reality the 5f states of Np are much changed by spin–orbit coupling and by correlation, which are left out, so their figures are only a rough guide.", "A run for this analysis departs from the ground state's: the gap between the same k-points is 0.12 eV in place of 0.89. So one of the two isn't converged, or they are in different states. For that reason its figures, which follow, don't count as the crystal's values. States within 0.3 eV of the valence-band top: 59% Np 5f, 32% Se 4p, 3% Np 6d, 3% Pb 6s and 1% Pb 6p. The highest filled state itself is 58% Np 5f, 35% Se 4p, 3% Np 6d, 2% Pb 6s and 1% Pb 6p. The d shell of Np is wide enough to take in part of its neighbours' states, so its share can be too high. States within 0.3 eV of the conduction-band bottom: 61% Np 5f, 31% Se 4p, 4% Np 6d, 1% Pb 6s and 1% Pb 6p. The lowest empty state itself is 67% Np 5f, 25% Se 4p, 5% Np 6d and 1% Pb 6p. The analysis covers only Pb 6s, Pb 6p, Np 6d, Np 5f and Se 4p, so any other shell, such as the s of Cs and Np, counts among the other orbitals, however large its part. In reality the 5f states of Np are much changed by spin–orbit coupling and by correlation, which are left out, so their figures are only a rough guide."]}, "run_times": {"this_property": ["Our DFT code, r²SCAN+rVV10 single point with density of states (44 atoms, 3×3×3 k-mesh, 150-point k-mesh for the density of states, spin-polarised): 20 min on 16 vCPUs (AMD EPYC).", "Our DFT code, r²SCAN+rVV10 single point with density of states (44 atoms, 4×4×4 k-mesh, 150-point k-mesh for the density of states, spin-polarised): 31 min on 32 vCPUs (Intel Xeon).", "Together these used 22 vCPU-hours."]}}